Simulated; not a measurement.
{"formula": "CdTe", "space_group": "F-43m", "property": "point defect", "of": {"defect": "Er on Cd's site"}, "method": {"name": "HSE06 supercell at one k-point, with the atoms relaxed from where r²SCAN+rVV10 left them after a search in PBEsol, and corrected for its size, with r²SCAN+rVV10's changes of energy in a larger supercell of 128 atoms, with the 4f electrons of Er held in the core, as many as Er³⁺ has", "program": "VASP 6.6.1, with our DFT code for the band gap and the permittivities, and pydefect 0.10.1 for the correction", "known_error": "This sort of defect wasn't checked systematically, but donors' levels deeper than 0.1 eV were 0.3 eV from measured ones on average, and anion vacancies' 0.5 eV; any level at which the 4f shell of Er gains or loses an electron is missing, and so is any charge that needs one; those tests had no larger supercell and no relaxation in the hybrid."}, "notes": ["Charges from +1 to −1 were calculated, in a supercell of 54 atoms whose images lie 13.8 Å apart. There, at one mean-value k-point, away from Γ, VASP relaxed eight defect structures with PBEsol, and then, with r²SCAN+rVV10, the best at each charge that the defect held. A relaxation stops, often at its first step in the second functional, once it is predicted to gain under 4 meV more in the first or 8 meV in the second, and that gain is counted. One that runs out of steps may have up to 50 meV left. The size correction (after Kumagai and Oba) uses a static permittivity of 10.5.", "The remaining notes are on the crystal's structure and ground state.", "Without spin–orbit coupling, a narrow gap in r²SCAN+rVV10 of a compound of Sb, Te, Hg or Tl can be too wide as well as too narrow.", "With spin–orbit coupling a gap in r²SCAN+rVV10 is usually too narrow, so it needn't be nearer the real one than the gap without."], "caution": "Some of these results are doubtful; see the notes after them.", "structure": {"cell": {"a": 6.52}, "sites": [["Cd", "4a", 0, 0, 0], ["Te", "4c", 0.25, 0.25, 0.25]], "relaxed_in": "r²SCAN+rVV10", "starting_structure": "a measured one from the Crystallography Open Database"}, "values": {"stable_charges": null, "transition_levels": null}, "ground_state": {"method": "r²SCAN+rVV10", "program": "our DFT code", "energy_above_hull_meV_per_atom": 0, "magnetic_order": "none"}, "notes_on_the_results": {"notes": ["VASP then relaxed the perfect cell and two of the defect's structures in HSE06, on the same lattice but without dispersion forces. The perfect cell's atoms hardly moved. The valence-band top is the perfect cell's highest level, moved by r²SCAN's step from its k-point to the true top, and the gap of 1.6 eV is HSE06's by our DFT code. These values leave out spin–orbit coupling, which narrows the ground state's gap by 0.26 eV.", "With r²SCAN+rVV10, VASP also relaxed the states that are stable or nearly so in a larger supercell, of 128 atoms whose images lie 18.4 Å apart, and corrected them likewise. That changed their energies by +0.01 eV at +1. HSE06 wasn't run in that cell, and its energies at those charges are given the same changes.", "Its levels in HSE06 aren't settled, since not every run finished soundly.", "Counting from the valence-band top, the study from r²SCAN+rVV10's energies, in the same gap, has (+1/0) shallow, about 0.013 eV from the conduction-band bottom by a hydrogen-like model.", "These further numbers aren't settled. HSE06 has only a state at a charge of +1, and so no level."]}, "run_times": {"this_property": ["Our DFT code, r²SCAN single point, 2 runs (2 atoms): 2 s (5×5×5 k-mesh) and 3 s (8×8×8 k-mesh) on 4 vCPUs (Intel Xeon 6975P-C).", "Our DFT code, r²SCAN single point with band energies, 3 runs (2 atoms): from 3 s (7×7×7 k-mesh, bands at 4 k-points) to 5 s (5×5×5 k-mesh, bands at 2 k-points) on 4 vCPUs, summing to 12 s.", "Our DFT code, HSE06 single point (2 atoms, 6×6×6 k-mesh): 4 s on 16 vCPUs (AMD EPYC).", "Our DFT code, r²SCAN DFPT Γ-point phonons, permittivity and Born charges with their ground state (2 atoms, 7×7×7 k-mesh, 10×10×10 k-mesh for the density and further k-points of its own for the field's response): 36 s on 4 vCPUs (AMD EPYC).", "pydefect, finite-size charge corrections, 9 runs: 2 to 3 s each on 4 vCPUs, summing to 20 s.", "Its runs, timed or not, include those on the perfect crystal, and the semilocal search for the defect's structures."]}}